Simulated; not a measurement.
{"formula": "C15H13NO", "space_group": "Cc", "property": "relaxed structure and formation energy", "method": {"name": "r²SCAN+rVV10", "program": "dft", "known_error": "On molecular and organic crystals with hydrogen in our tests, none with a Hubbard U, it put 14 formation energies 0.1 eV per atom below their measured enthalpies, and made volumes 5% too small, on average. Its competing phases and elements may have used any of our builds. Put on one zero, their energies agreed within 0.13 meV per atom in nine of ten, but about one magnetic run in fifty ended in another state."}, "notes": ["The hull is built from a list of measured and predicted phases of these elements, in the same method. Most of those were relaxed by a learned potential and then loosely by DFT, which in a few left the potential's cell as it was.", "The formation energy leaves out zero-point energy, which matters with so much hydrogen, and in our tests those of compounds rich in N–H bonds lay 0.06 to 0.19 eV per atom below their measured enthalpies.", "The cohesive energy is relative to free atoms, and not to free molecules.", "An organic compound can lie far above the hull and still keep, since its bonds change only over high barriers.", "The groups are judged by their atoms' distances, and leave out bonds to metals.", "A label such as C1 counts that element's sites, in the structure's order.", "The formation energy is relative to graphite, H₂ molecules, O₂ molecules and N₂ molecules.", "Our list of phases has no other structure of this formula, so none was compared.", "In a crystal of molecules, the gap in r²SCAN+rVV10 was typically 35 to 45% narrower than by G₀W₀ in our tests."], "values": {"formation_energy_eV_per_atom": -0.106, "energy_above_hull_meV_per_atom": 137, "cohesive_energy_eV_per_atom": 5.23, "band_gap_eV": 3.0, "gap_is_direct": false, "least_direct_gap_eV": 3.28, "density_g_per_cm3": 1.38, "volume_Å3_per_atom": 8.93, "magnetic_order": "none", "covalent_groups_of_non_metals_per_formula_unit": {"C15H13NO": 1}, "dimensions_of_bonding": 0, "is_polar": true, "nearest_neighbours_Å": {"H–N": 1.02, "C–H": 1.08, "C–O": 1.23, "C–C": 1.38}, "neighbours": {"C1, C2, C5 and C14": "3 C at 1.38 to 1.51 Å", "C3, C4, C6, C7, C8, C11 and C15": "1 H at 1.08 to 1.09 Å and 2 C at 1.38 to 1.40 Å (C–C–C 118 to 121°)", "C9": "3 H at 1.09 Å and 1 C at 1.50 Å", "C10": "1 O at 1.23 Å, 1 N at 1.36 Å and 1 C at 1.50 Å", "C12": "2 C at 1.40 Å and 1 N at 1.41 Å", "C13": "2 H at 1.10 Å (106° apart) and 2 C at 1.51 Å (C–C–C 103°)", "H1, H2, H3, H4, H5, H6, H7, H8, H10, H11, H12 and H13": "1 C at 1.08 to 1.10 Å", "H9": "1 N at 1.02 Å, facing 1 O at 2.03 Å (N–H···O 155°)", "O": "1 C at 1.23 Å", "N": "1 H at 1.02 Å and 2 C at 1.36 and 1.41 Å (C–N–C 125°)"}, "lowest_mixture_of_other_formulas": [{"formula": "C", "share_of_atoms": 0.433}, {"formula": "CH4", "space_group": "I-43m", "share_of_atoms": 0.333, "formation_energy_eV_per_atom": -0.258, "structure_is_from": "the Materials Project"}, {"formula": "NH3·H2O", "space_group": "Pbca", "share_of_atoms": 0.233, "formation_energy_eV_per_atom": -0.675}], "energy_above_that_mixture_meV_per_atom": 137}, "structure": {"cell": {"a": 16.596, "b": 4.801, "c": 15.175, "beta": 117.58}, "sites": [["C", "4a", 0, 0.0179, 0], ["C", "4a", 0.0157, 0.312, 0.6189], ["C", "4a", 0.0253, 0.1712, 0.9396], ["C", "4a", 0.0458, 0.4793, 0.1907], ["C", "4a", 0.0583, 0.1884, 0.5633], ["C", "4a", 0.1084, 0.1134, 0.9411], ["C", "4a", 0.1408, 0.2479, 0.5644], ["C", "4a", 0.165, 0.0961, 0.5022], ["C", "4a", 0.2483, 0.0599, 0.8165], ["C", "4a", 0.2981, 0.087, 0.269], ["C", "4a", 0.3744, 0.2303, 0.1285], ["C", "4a", 0.4047, 0.0191, 0.2004], ["C", "4a", 0.4144, 0.4679, 0.5109], ["C", "4a", 0.4304, 0.3133, 0.0884], ["C", "4a", 0.49, 0.1046, 0.7313], ["H", "4a", 0.1117, 0.3835, 0.214], ["H", "4a", 0.1286, 0.2339, 0.8941], ["H", "4a", 0.1847, 0.4104, 0.6122], ["H", "4a", 0.1808, 0.0306, 0.2895], ["H", "4a", 0.2289, 0.1405, 0.5018], ["H", "4a", 0.2851, -0.0227, 0.3967], ["H", "4a", 0.2427, 0.2832, 0.8028], ["H", "4a", 0.308, 0.3225, 0.1047], ["H", "4a", 0.3504, 0.2853, 0.7562], ["H", "4a", 0.354, 0.4901, 0.9403], ["H", "4a", 0.4044, 0.2617, 0.5352], ["H", "4a", 0.4823, 0.1645, 0.3923], ["H", "4a", 0.5118, 0.2664, 0.7876], ["O", "4a", 0.2938, 0.3425, 0.2583], ["N", "4a", 0.3501, 0.0772, 0.743]], "relaxed_in": "r²SCAN+rVV10", "before_relaxation": {"source": "a measured one from the Crystallography Open Database", "space_group": "Cc", "cell": {"a": 16.77, "b": 4.83, "c": 15.85, "beta": 115.4}, "sites": [["C", "4a", 0, 0.0062, 0], ["C", "4a", 0.0131, 0.3087, 0.6182], ["C", "4a", 0.0258, 0.15, 0.9403], ["C", "4a", 0.0398, 0.4919, 0.1882], ["C", "4a", 0.0565, 0.1896, 0.5627], ["C", "4a", 0.1065, 0.092, 0.9422], ["C", "4a", 0.1374, 0.246, 0.5655], ["C", "4a", 0.1623, 0.1029, 0.5038], ["C", "4a", 0.247, 0.013, 0.8137], ["C", "4a", 0.2994, 0.1228, 0.2688], ["C", "4a", 0.3743, 0.2423, 0.1289], ["C", "4a", 0.4025, 0.0392, 0.1992], ["C", "4a", 0.4152, 0.4742, 0.5125], ["C", "4a", 0.4297, 0.3134, 0.0885], ["C", "4a", 0.4845, 0.0818, 0.7291], ["H", "4a", 0.0992, 0.395, 0.2074], ["H", "4a", 0.1232, 0.222, 0.9024], ["H", "4a", 0.1762, 0.385, 0.6214], ["H", "4a", 0.1792, 0.016, 0.2654], ["H", "4a", 0.2082, 0.126, 0.4894], ["H", "4a", 0.2432, 0.081, 0.3684], ["H", "4a", 0.2542, 0.195, 0.8124], ["H", "4a", 0.3232, 0.338, 0.1124], ["H", "4a", 0.3372, 0.242, 0.7444], ["H", "4a", 0.3662, 0.463, 0.9514], ["H", "4a", 0.4042, 0.279, 0.5264], ["H", "4a", 0.4882, 0.209, 0.3984], ["H", "4a", 0.4892, 0.224, 0.7734], ["O", "4a", 0.297, 0.3766, 0.2591], ["N", "4a", 0.3473, 0.0477, 0.7417]]}}, "measured": ["Measured at an unlisted temperature: a = 16.770 Å, b = 4.830 Å, c = 15.850 Å and β = 115.40° (Haisa et al., Acta Crystallographica B, 1980; COD 5000165). The relaxed volume is 7.6% smaller. In the measured cell, the relaxed fractional coordinates put every atom but H within 0.23 Å of its measured place, and every H within 0.81 Å. A measured place of H is often rough, above all where it was found with X-rays, which hardly see H and put it too near the atom that it is bonded to."], "notes_on_the_results": {"notes": ["DFT reaches this structure both by itself and after a learned potential has taken the relaxation's first steps. No distortion of lower symmetry was looked for, except any that an order of spins or orbitals brings, so the crystal may be unstable against one.", "Its volume ends 8% smaller than in the measured structure from which it began. The calculation leaves out thermal and zero-point expansion.", "The strongest bonds, judged by their lengths, form separate C₁₅H₁₃ON groups, and the shortest contact between those is H–O at 2.03 Å. Between atoms other than H it is O–N at 2.98 Å.", "No moments survive from a start with parallel spins.", "The band gap is indirect, from the zone-boundary point k = (0.5, 0.5, −0.5) to the zone-boundary point k = (1, 0, 0). The least direct gap lies at the zone-boundary point k = (1, 0, 0). Here k is in the reciprocal axes of the conventional cell."]}, "run_times": {"relaxation_and_ground_state": ["The learned potential PET-MAD, first guess at the structure, which DFT may not use (60 atoms): 51 s on 4 vCPUs (Intel Xeon).", "r²SCAN+rVV10 single point, 2 runs (60 atoms, 25 k-points, spin-polarised): 27 to 28 s each on 16 vCPUs (Intel Xeon).", "r²SCAN+rVV10 relaxation, 5 runs (60 atoms): from 26 s (20 k-points, 2 steps) to 67 s (25 k-points, 15 steps) on 16 vCPUs (Intel Xeon), summing to 3.2 min.", "r²SCAN+rVV10 single point with band energies, 3 runs (60 atoms, 20 k-points): from 27 s (bands at 26 k-points) to 60 s (bands at 62 k-points) on 16 vCPUs (Intel Xeon), summing to 2.0 min.", "Together these used 1.7 vCPU-hours."]}}